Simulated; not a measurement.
{"material": "amorphous Si₄₈Ba₂₉Nb₂₃ oxide", "nominal_atomic_percent": {"Ba": 10.27, "Nb": 8.14, "O": 64.6, "Si": 16.99}, "how_its_cells_were_made": "The learned potential PET-MAD-S 1.6 cooled 6 melts of about 99 atoms (starting temperature 3900 to 4500 K) at 86 to 99 K/ps, with its pressure corrected to DFT's, to 45% of their starting temperature, and then to 300 K in a few ps. VASP, in r²SCAN+rVV10 without spin, then relaxed each glass's atoms and volume at 0 K. Springs kept the hot anions from pairing. So fast a quench leaves more disorder than a real glass has, and the composition may really crystallise or unmix.", "cell": "Number 1 of 6. One cell's values scatter about the glass's.", "atoms_in_the_cell": {"Ba": 10, "Nb": 8, "O": 64, "Si": 17}, "structure": {"method": "A learned potential's quench, last relaxed in r²SCAN+rVV10 by our DFT code.", "cubic_cell_side_angstrom": 11.618, "positions_angstrom": {"Ba": [[8.57, 10.2, 9.51], [3.46, 2.59, 9.83], [2.92, 0.33, 5.93], [5.61, 11.52, 3.13], [10.13, 2.55, 9.89], [10.04, 0.52, 5.12], [0.48, 8.06, 4.67], [2.12, 9.33, 9.68], [5.39, 4.68, 1.33], [7.09, 5.16, 9.27]], "Nb": [[8.53, 0.89, 1.25], [10.37, 7.08, 8.24], [0.3, 4.3, 3.1], [8.67, 3.79, 3.57], [5.21, 8.85, 11.58], [11.34, 11.5, 0.09], [9.49, 9.7, 2.43], [1.91, 2.28, 1.57]], "O": [[8.86, 5.29, 6.94], [6.0, 3.17, 10.77], [10.73, 8.44, 1.65], [8.78, 7.53, 8.89], [4.87, 9.74, 9.86], [7.92, 1.06, 10.84], [7.77, 7.27, 5.45], [1.51, 9.51, 2.57], [4.47, 4.9, 9.09], [1.12, 5.59, 7.27], [9.42, 10.76, 0.56], [3.75, 10.07, 4.18], [3.48, 2.83, 0.85], [10.25, 7.27, 6.29], [8.33, 11.2, 6.75], [2.05, 5.59, 9.79], [10.75, 11.6, 9.99], [7.18, 8.3, 11.17], [9.73, 4.47, 1.99], [8.24, 11.21, 2.73], [5.5, 6.9, 6.65], [6.46, 9.36, 6.48], [10.62, 6.24, 0.25], [8.9, 4.36, 11.01], [5.52, 8.09, 4.32], [8.3, 3.12, 8.17], [2.09, 0.56, 2.59], [8.52, 3.11, 5.44], [0.81, 10.09, 11.6], [3.24, 7.87, 5.59], [7.99, 6.13, 0.94], [1.43, 7.46, 0.86], [3.41, 9.14, 0.68], [8.04, 8.48, 2.16], [0.88, 10.94, 4.66], [6.55, 1.54, 1.17], [0.97, 3.38, 8.7], [1.73, 3.25, 6.26], [0.09, 6.25, 2.66], [1.9, 3.22, 3.3], [3.32, 7.13, 8.11], [9.46, 5.53, 4.37], [6.28, 11.24, 8.27], [0.62, 3.69, 1.27], [5.79, 0.19, 5.69], [1.13, 5.34, 4.69], [10.83, 3.15, 3.96], [9.95, 9.52, 4.15], [3.21, 7.72, 2.94], [10.67, 3.28, 6.96], [11.03, 5.48, 9.17], [8.57, 2.05, 2.83], [5.29, 0.7, 10.44], [11.21, 11.23, 2.33], [1.12, 1.31, 0.08], [5.82, 10.25, 0.84], [3.43, 5.31, 6.12], [7.02, 4.35, 3.22], [11.47, 8.42, 8.64], [0.59, 1.08, 7.19], [3.57, 0.03, 8.57], [4.15, 7.14, 10.6], [10.11, 1.63, 0.73], [5.73, 7.38, 1.32]], "Si": [[0.91, 5.04, 8.79], [4.98, 11.24, 9.23], [9.35, 5.25, 0.61], [11.51, 7.08, 1.3], [1.87, 4.85, 5.99], [9.04, 3.62, 6.88], [6.75, 11.0, 6.68], [3.95, 8.51, 4.2], [6.36, 7.96, 5.72], [6.43, 1.68, 11.15], [9.05, 6.34, 5.66], [3.89, 6.78, 6.63], [2.39, 8.48, 1.71], [0.54, 2.64, 7.22], [7.33, 7.59, 1.03], [3.6, 6.17, 9.46], [1.05, 11.01, 3.07]]}}, "density": {"method": "The volume that VASP's r²SCAN+rVV10 gave after the learned potential's quench.", "known_error": "It was 4% from the measured density (root mean square) in 45 oxide glasses and dense films.", "g_per_cm3": 3.83}, "thermal_conductivity": {"method": "Calculated by the harmonic theory of Allen and Feldman, in r²SCAN+rVV10 without spin, by our plane-wave PAW DFT code. That relaxed the cell's atoms again at its volume, to 0.003 eV/Å, and found its force constants by perturbation theory, at 500 eV and Γ. They were interpolated to 4×4×4 wavevectors, with the long-ranged forces of the Born charges. A mode's diffusivity sums its couplings to the others by the heat flux, and we gave that sum's delta function a Gaussian's standard deviation of 1.2 meV, which is four spacings of the lower half of the modes. The modes have Bose–Einstein statistics, and the structure is frozen at every temperature. Anharmonicity, the long free paths of sound waves, any electrons' heat and a film's interfaces are left out.", "known_error": "It usually reads low, and it failed its check on films. For about 55 bulk oxide glasses at room temperature, it gave a median 0.8 of the measured value, and 0.65 to 1.1 for eight in ten. About a quarter of those were measured as diffusivities, which we multiplied by our own heat capacities. For 19 oxide and nitride films the median was 0.8 too, but that range was 0.5 to 1.6, and it predicted the changes between one laboratory's films no better than assuming none. In–Zn and In–Ga–Zn oxides read 0.45 to 0.75, and no oxide of Hf or Zr could be checked. Other temperatures are nearly unchecked, and the cold values can be much lower still, as Si₃N₄'s was at 100 K.", "cautions": ["Some of these results are doubtful; see the notes after them."], "at_300_k_w_per_m_k": 0.496, "along_x_y_and_z_at_300_k_w_per_m_k": [0.532, 0.51, 0.445], "by_temperature_w_per_m_k": {"100 K": 0.292, "150 K": 0.373, "200 K": 0.427, "250 K": 0.466, "300 K": 0.496, "400 K": 0.536, "500 K": 0.562, "600 K": 0.579}, "notes_on_the_results": {"cautions": ["In this cell, some interpolated modes away from Γ are imaginary, and are left out."]}}, "dielectric_response": {"method": "Perturbation theory in r²SCAN+rVV10 by our DFT code, on a shifted 2×2×2 mesh, with the ions' part from the harmonic modes at Γ. One soft mode can dominate that part in a cell.", "known_error": "These weren't themselves checked against measurements. In 356 oxide cells both constants were a median 2% above those of a method in VASP, whose static constant erred by about 25% against measured oxides. That one was 1.6 to 1.8 times too high for five of nine films with much La or Zr, and only 0.4 to 0.6 of the four highest measured constants, those of Nb₂O₅, SrTa₂O₆, LaLuO₃ and a bismuth borate.", "electronic_dielectric_constant": 2.91, "static_dielectric_constant": 9.83, "mean_born_charges_e": {"Ba": 2.73, "Nb": 4.72, "O": -1.88, "Si": 3.25}}, "run_times": ["r²SCAN+rVV10 relaxation, perturbation theory with a field and Allen–Feldman sums in our DFT code (99 atoms): 612 s on 16 vCPUs (Intel Xeon)."]}